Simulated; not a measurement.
{"formula": "C10H22Cl2CuN2", "space_group": "C2", "property": "electric field gradients and quadrupole couplings", "method": {"name": "r²SCAN+rVV10", "program": "dft", "known_error": "In our tests on 74 crystals, none a known magnet or with a U, 83 quadrupole couplings lay typically 10% from the measured ones, but small ones can be far off, and in four salts with nearly degenerate d orbitals Fe's Mössbauer splittings were mostly 1.6 to 3 times too large."}, "notes": ["The gradients are for atoms at rest. Vzz is the tensor's principal value of largest size. A coupling is the size of eQVzz/h, for the isotope's tabulated quadrupole moment Q (Stone, IAEA, INDC(NDS)-0833, 2021). A site's number counts its element's sites in the structure's order.", "The gradients are those of the magnetic state, whose order, uneven filling of the orbitals or slight distortion can give a site a gradient or an asymmetry that the structure's symmetry forbids. Where it makes a site's atoms differ, the largest is given. An NQR line leaves out the hyperfine field of that order, which would split it.", "Our tests had no ²H, and no ¹⁴N in a molecule. Where water or a CH₃, NH₃ or NH₄ group turns, a measured coupling is an average, and can be far smaller.", "The remaining notes are on the crystal's structure and ground state.", "r²SCAN binds monovalent Cu in halides too weakly against divalent Cu and the metal, by 0.3 to 0.5 eV for each Cu atom in our tests against measurement. So it makes the real CuCl, CuBr and CuI unstable, and halides with less Cu too stable.", "Without a U, the gap in r²SCAN+rVV10 of a compound with moments on an open d shell can be several times too narrow.", "r²SCAN+rVV10 can choose the wrong magnetic order, or give one to a crystal that really has none."], "structure": {"cell": {"a": 8.407, "b": 10.489, "c": 7.911, "beta": 117.52}, "sites": [["N", "4c", 0.1155, -0.001, 0.1946], ["H", "4c", 0.0242, 0.2434, 0.2628], ["H", "4c", 0.024, 0.9069, 0.367], ["H", "4c", 0.0982, 0.0662, 0.4373], ["H", "4c", 0.1127, 0.0374, 0.7641], ["H", "4c", 0.1152, 0.4457, 0.1696], ["H", "4c", 0.1189, 0.4759, 0.7626], ["H", "4c", 0.1396, 0.5526, 0.5737], ["H", "4c", 0.1952, 0.1189, 0.0379], ["H", "4c", 0.1939, 0.3602, 0.0318], ["H", "4c", 0.177, 0.3852, 0.608], ["H", "4c", 0.2554, 0.2404, 0.328], ["Cu", "2a", 0, 0.8536, 0], ["C", "4c", 0.0245, 0.0031, 0.3158], ["C", "4c", 0.0935, 0.3594, 0.0844], ["C", "4c", 0.0922, 0.1207, 0.0863], ["C", "4c", 0.1212, 0.241, 0.2064], ["C", "4c", 0.1922, 0.4764, 0.6796], ["Cl", "4c", 0.0972, 0.703, 0.23]], "relaxed_in": "r²SCAN+rVV10", "starting_structure": "a measured one from the Crystallography Open Database"}, "values": {"sites": {"N": {"Vzz_1e21_V_per_m2": -6.15, "asymmetry": 0.05, "isotope": "14N", "quadrupole_coupling_size_MHz": 3.04, "highest_NQR_line_MHz": 2.32}, "H1": {"Vzz_1e21_V_per_m2": 2.69, "asymmetry": 0.03, "isotope": "2H", "quadrupole_coupling_size_MHz": 0.186, "highest_NQR_line_MHz": 0.141}, "H2": {"Vzz_1e21_V_per_m2": 2.72, "asymmetry": 0.06, "isotope": "2H", "quadrupole_coupling_size_MHz": 0.188, "highest_NQR_line_MHz": 0.144}, "H3": {"Vzz_1e21_V_per_m2": 2.65, "asymmetry": 0.08, "isotope": "2H", "quadrupole_coupling_size_MHz": 0.183, "highest_NQR_line_MHz": 0.141}, "H4": {"Vzz_1e21_V_per_m2": 2.72, "asymmetry": 0.08, "isotope": "2H", "quadrupole_coupling_size_MHz": 0.188, "highest_NQR_line_MHz": 0.145}, "H5": {"Vzz_1e21_V_per_m2": 2.69, "asymmetry": 0.01, "isotope": "2H", "quadrupole_coupling_size_MHz": 0.186, "highest_NQR_line_MHz": 0.14}, "H6": {"Vzz_1e21_V_per_m2": 2.76, "asymmetry": 0.09, "isotope": "2H", "quadrupole_coupling_size_MHz": 0.191, "highest_NQR_line_MHz": 0.147}, "H7": {"Vzz_1e21_V_per_m2": 2.67, "asymmetry": 0.09, "isotope": "2H", "quadrupole_coupling_size_MHz": 0.185, "highest_NQR_line_MHz": 0.143}, "H8": {"Vzz_1e21_V_per_m2": 2.54, "asymmetry": 0.06, "isotope": "2H", "quadrupole_coupling_size_MHz": 0.176, "highest_NQR_line_MHz": 0.134}, "H9": {"Vzz_1e21_V_per_m2": 2.69, "asymmetry": 0.01, "isotope": "2H", "quadrupole_coupling_size_MHz": 0.186, "highest_NQR_line_MHz": 0.14}, "H10": {"Vzz_1e21_V_per_m2": 2.73, "asymmetry": 0.07, "isotope": "2H", "quadrupole_coupling_size_MHz": 0.188, "highest_NQR_line_MHz": 0.145}, "H11": {"Vzz_1e21_V_per_m2": 2.72, "asymmetry": 0.04, "isotope": "2H", "quadrupole_coupling_size_MHz": 0.188, "highest_NQR_line_MHz": 0.143}, "Cu": {"Vzz_1e21_V_per_m2": -3.04, "asymmetry": 0.22, "Vzz_axis": "at 88° to its shortest bond (to N)", "isotope": "63Cu", "quadrupole_coupling_size_MHz": 16.2, "highest_NQR_line_MHz": 8.17}, "C1": {"Vzz_1e21_V_per_m2": 3.16, "asymmetry": 0.12}, "C2": {"Vzz_1e21_V_per_m2": -0.68, "asymmetry": 0.38}, "C3": {"Vzz_1e21_V_per_m2": 2.88, "asymmetry": 0.14}, "C4": {"Vzz_1e21_V_per_m2": 0.75, "asymmetry": 0.72}, "C5": {"Vzz_1e21_V_per_m2": 3.19, "asymmetry": 0.13}, "Cl": {"Vzz_1e21_V_per_m2": 13.3, "asymmetry": 0.34, "isotope": "35Cl", "quadrupole_coupling_size_MHz": 26.3, "highest_NQR_line_MHz": 13.4}}}, "ground_state": {"method": "r²SCAN+rVV10", "program": "dft", "energy_above_hull_meV_per_atom": 134, "magnetic_order": "antiferromagnetic"}, "notes_on_the_results": {"notes": ["By Löwdin's projections, Cu's d orbitals hold 9.44 electrons, and dxy + dx²−y² − (dxz + dyz)/2 − dz² is −0.45, with z along the axis of Vzz. These counts move charge from anions to cations, so they compare only between sites with like neighbours, and to about 0.03 electron. A positive imbalance makes Vzz more positive, but uneven p orbitals, which aren't counted, often outweigh it.", "The remaining notes are on the crystal's structure and ground state.", "Its volume ends 7% smaller than in the measured structure from which it began. The calculation leaves out thermal and zero-point expansion."]}, "run_times": {"this_property": ["r²SCAN+rVV10 single point with electric field gradients (74 atoms, 72 k-points, spin-polarised): 2.1 min on 16 vCPUs (AMD EPYC).", "r²SCAN+rVV10 single point (74 atoms, 72 k-points, spin-polarised): 92 s on 16 vCPUs (AMD EPYC).", "Together these used 59 vCPU-minutes."]}}